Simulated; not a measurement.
{"formula": "LaMnOSe2", "space_group": "C2/m", "property": "electric field gradients and quadrupole couplings", "method": {"name": "r²SCAN", "program": "dft", "known_error": "In our tests on 74 crystals, none a known magnet or with a U, 83 quadrupole couplings lay typically 10% from the measured ones, but small ones can be far off, and in four salts with nearly degenerate d orbitals Fe's Mössbauer splittings were mostly 1.6 to 3 times too large."}, "notes": ["The gradients are for atoms at rest. Vzz is the tensor's principal value of largest size. A coupling is the size of eQVzz/h, for the isotope's tabulated quadrupole moment Q (Stone, IAEA, INDC(NDS)-0833, 2021). A site's number counts its element's sites in the structure's order.", "The gradients are those of the magnetic state, whose order, uneven filling of the orbitals or slight distortion can give a site a gradient or an asymmetry that the structure's symmetry forbids. Where it makes a site's atoms differ, the largest is given. An NQR line leaves out the hyperfine field of that order, which would split it.", "The remaining notes are on the crystal's structure and ground state.", "Without a U, r²SCAN can turn an insulating sulfide or selenide with moments into a metal, as r²SCAN did GaV₄S₈ in our tests, though most such metals had no gap in HSE06 either.", "r²SCAN can give a metal moments that are too large, or that the real one lacks, and can choose the wrong order."], "caution": "Some of these results are doubtful; see the notes after them.", "values": {"sites": {"La": {"Vzz_1e21_V_per_m2": 9.61, "asymmetry": 0.17, "isotope": "139La", "quadrupole_coupling_size_MHz": 47.9, "highest_NQR_line_MHz": 10.2}, "Mn1": {"Vzz_1e21_V_per_m2": -1.4, "asymmetry": 0.49, "Vzz_axis": "along b", "isotope": "55Mn", "quadrupole_coupling_size_MHz": 11.1, "highest_NQR_line_MHz": 3.21}, "Mn2": {"Vzz_1e21_V_per_m2": -5.55, "asymmetry": 0.03, "Vzz_axis": "towards a neighbouring O", "isotope": "55Mn", "quadrupole_coupling_size_MHz": 44.3, "highest_NQR_line_MHz": 13.3}, "O": {"Vzz_1e21_V_per_m2": 4.13, "asymmetry": 0.12, "isotope": "17O", "quadrupole_coupling_size_MHz": 2.56, "highest_NQR_line_MHz": 0.765}, "Se1": {"Vzz_1e21_V_per_m2": 10.1, "asymmetry": 0.84}, "Se2": {"Vzz_1e21_V_per_m2": -15.7, "asymmetry": 0.01}}}, "structure": {"cell": {"a": 11.499, "b": 3.968, "c": 8.569, "beta": 90.97}, "sites": [["La", "4i", 0.2288, 0, 0.6925], ["Mn", "2a", 0, 0, 0], ["Mn", "2d", 0, 0.5, 0.5], ["O", "4i", 0.3361, 0, 0.4429], ["Se", "4i", 0.0467, 0, 0.2975], ["Se", "4i", 0.3571, 0, 0.029]], "relaxed_in": "r²SCAN", "starting_structure": "a guess, made by putting other elements into another crystal's structure, and relaxing or resizing it with learned potentials"}, "ground_state": {"method": "r²SCAN", "program": "dft", "energy_above_hull_meV_per_atom": 2, "magnetic_order": "ferromagnetic"}, "notes_on_the_results": {"notes": ["By Löwdin's projections, Mn1's d orbitals hold 5.37 electrons, and dxy + dx²−y² − (dxz + dyz)/2 − dz² is −0.02, with z along the axis of Vzz; Mn2's d orbitals hold 5.24 electrons, and dxy + dx²−y² − (dxz + dyz)/2 − dz² is +0.20, with z along the axis of Vzz. These counts move charge from anions to cations, so they compare only between sites with like neighbours, and to about 0.03 electron. A positive imbalance makes Vzz more positive, but uneven p orbitals, which aren't counted, often outweigh it.", "At La, O, Se1 and Se2, a coarser mesh of k-points may change the gradient by up to a quarter, or by 0.04 × 10²¹ V/m² where it is small.", "Where the asymmetry is near 1, Vzz's sign and axis say little."]}, "run_times": {"this_property": ["r²SCAN single point with electric field gradients, 2 runs (10 atoms, spin-polarised): 76 s (960 k-points) and 2.3 min (2,058 k-points) on 16 vCPUs (AMD EPYC).", "r²SCAN single point (10 atoms, 432 k-points, spin-polarised): 56 s on 16 vCPUs (AMD EPYC).", "Together these used 71 vCPU-minutes."]}}